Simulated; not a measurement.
{"formula": "ScTeI", "space_group": "Pmmn", "property": "effective masses", "method": {"name": "r²SCAN+rVV10 without spin–orbit coupling or phonons, as the bare bands' conductivity masses, averaged over each edge's carriers at 300 K", "program": "The DFT code and BoltzTraP2 26.3.1", "known_error": "In our tests against HSE06 with spin–orbit coupling, r²SCAN's mean masses were 8% off for the electrons of 12 semiconductors and 13% off for the holes of nine, which were mostly too light."}, "notes": ["The layers lie in the ab plane.", "A carrier's mass is the harmonic mean over directions.", "The distance to the next band is the least at one k-point, among the states within 0.1 eV of the edge.", "Spin–orbit coupling on its heavy atoms can change the masses markedly.", "Coordinates of k are in the reciprocal axes of the conventional cell.", "The remaining notes are on the crystal's structure and ground state.", "With spin–orbit coupling a gap in r²SCAN+rVV10 is usually too narrow, so it needn't be nearer the real one than the gap without."], "caution": "The crystal's structure or ground state is in some doubt; see the notes after the results.", "structure": {"origin_choice": 2, "cell": {"a": 4.083, "b": 5.824, "c": 8.488}, "sites": [["Sc", "2a", 0.25, 0.25, 0.1288], ["Te", "2b", 0.25, 0.75, 0.1158], ["I", "2b", 0.25, 0.75, 0.6305]], "relaxed_in": "r²SCAN+rVV10", "starting_structure": "a calculated one, made by putting other elements into a structure from the Materials Project or the Crystallography Open Database and relaxing it with the learned potential PET-OMat"}, "values": {"electron_mass_mₑ": 0.96, "electron_masses_by_direction_mₑ": {"along a": 0.73, "along b": 0.84, "along c": 1.8}, "electron_mass_within_layers_mₑ": 0.78, "electron_density_of_states_mass_mₑ": 2.0, "effective_density_of_conduction_states_at_300_K_per_cm3": 7.2e+19, "conduction_bottom_at": "zone-boundary point k = (0.5, 0, 0)", "distance_to_the_next_conduction_band_eV": 0.0, "hole_mass_mₑ": 0.41, "hole_masses_by_direction_mₑ": {"along a": 0.2, "along b": 0.44, "along c": 9.8}, "hole_mass_within_layers_mₑ": 0.28, "hole_density_of_states_mass_mₑ": 0.76, "effective_density_of_valence_states_at_300_K_per_cm3": 1.7e+19, "valence_top_at": "Γ", "distance_to_the_next_valence_band_eV": 0.23}, "ground_state": {"method": "r²SCAN+rVV10", "program": "dft", "energy_above_hull_meV_per_atom": 5, "magnetic_order": "none"}, "notes_on_the_results": {"notes": ["Two bands meet at the conduction bottom, to within 5 meV.", "The remaining notes are on the crystal's structure and ground state.", "At its size, the gap in r²SCAN+rVV10 is typically 20 to 40% too narrow, by our tests, and can be under half the real one."]}, "run_times": {"this_property": ["r²SCAN+rVV10 single point with band energies, 2 runs (6 atoms, 108 k-points): 8 s (bands at 60 k-points) and 8 s (bands at 1 k-point) on 4 vCPUs.", "r²SCAN+rVV10 single point with band energies, 5 runs (6 atoms, 108 k-points): from 5 s (bands at 251 k-points) to 10 s (bands at 320 k-points) on 16 vCPUs, summing to 35 s.", "BoltzTraP2, band interpolation and Boltzmann transport (6 atoms, 5 bands, 723 irreducible k-points): 22 s on 4 vCPUs (Intel Xeon).", "Together these used 12 vCPU-minutes."]}}